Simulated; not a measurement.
{"formula": "Ga2O3", "space_group": "C2/m", "property": "point defect", "of": {"defect": "F on O's site", "site": ["O", "4i", 0.1642, 0, 0.6092]}, "method": {"name": "DD-RSH-CAM supercell at one k-point, with the atoms relaxed from where r²SCAN left them after a search in PBEsol, and corrected for its size, with r²SCAN's changes of energy in a larger supercell of 160 atoms", "program": "VASP 6.6.1, with our DFT code for the band gap and the permittivities, and pydefect 0.10.1 for the correction", "known_error": "Seventeen donors' levels were 0.19 eV from measured ones on average, but the six deeper than 0.1 eV were 0.4 off and the worst 1.7; those tests had no larger supercell and no relaxation in the hybrid."}, "notes": ["Only the nearest neighbours are listed, so longer bonds may be left out. An element's sites are numbered in the order in which the structure lists them.", "The remaining notes are on the crystal's structure and ground state.", "The gap in r²SCAN is typically 20 to 30% too narrow, by our tests."], "caution": "Some of these results are doubtful; see the notes after them.", "values": {"host_band_gap_eV": 5.73, "stable_charges": [1, 0], "transition_levels": [{"charges": "+1/0", "above_valence_band_eV": 5.7, "below_conduction_band_eV": 0.03, "kind": "shallow donor"}]}, "structure": {"cell": {"a": 12.255, "b": 3.039, "c": 5.808, "beta": 103.81}, "sites": [["Ga", "4i", 0.0905, 0, 0.2948], ["Ga", "4i", 0.3413, 0, 0.1855], ["O", "4i", 0.1642, 0, 0.6092], ["O", "4i", 0.1733, 0, 0.0635], ["O", "4i", 0.4963, 0, 0.7562]], "relaxed_in": "r²SCAN", "starting_structure": "a measured one from the Crystallography Open Database"}, "ground_state": {"method": "r²SCAN", "program": "our DFT code", "energy_above_hull_meV_per_atom": 0, "magnetic_order": "none"}, "notes_on_the_results": {"notes": ["Charges from +1 to −1 were calculated, in a supercell of 80 atoms whose images lie 9.5 Å apart. There, at one mean-value k-point, away from Γ, VASP relaxed 29 defect structures with PBEsol, and then, with r²SCAN, the best at each charge that the defect held. A relaxation stops, often at its first step in the second functional, once it is predicted to gain under 4 meV more in the first or 8 meV in the second, and that gain is counted. One that runs out of steps may have up to 50 meV left. The size correction (after Kumagai and Oba) uses a static permittivity of 10.0 to 12.4 by axis. Each of three sites of O had its own search through the charges. The numbers here are for the site O1, on which the defect costs least in r²SCAN, to within 0.05 eV, at a charge of +1.", "VASP then relaxed the perfect cell and three of the defect's structures in DD-RSH-CAM, on the same lattice. The perfect cell's atoms moved by up to 0.05 Å, which gained 0.13 eV, and the defect's structures were given the same moves beforehand. The valence-band top is the perfect cell's highest level, moved by r²SCAN's step from its k-point to the true top. The gap of 5.73 eV is DD-RSH-CAM's by our DFT code on r²SCAN's structure, plus the 0.06 eV by which relaxing widened it at the cell's k-point. DD-RSH-CAM's share of exact exchange falls from 100% at short range to 26% at long range, which is the inverse of the crystal's electronic permittivity, and is half way between at 0.3 Å.", "With r²SCAN, VASP also relaxed the states that are stable or nearly so in a larger supercell, of 160 atoms whose images lie 12.2 Å apart, and corrected them likewise. That changed their energies by 0.00 eV at +1. DD-RSH-CAM wasn't run in that cell, and its energies at those charges are given the same changes.", "As the Fermi level rises through the gap, the defect's charge goes from +1 to 0. (+1/0) is shallow: no deeper state of its electron was found, and a hydrogen-like model with a calculated band mass of 0.26 free-electron masses binds it by roughly 0.03 eV. No negative state was found to be stable in the gap (though the crossing (+1/−1) lies only 0.43 eV inside the conduction band).", "Counting from the valence-band top, the study from r²SCAN's energies, in HSE06's gap of 4.2 eV, has (+1/0) shallow, about 0.03 eV from the conduction-band bottom by a hydrogen-like model.", "At a charge of +1, it has 3 Ga at 1.94 to 2.16 Å, where O had 3 Ga at 1.83 to 1.94 Å.", "In DD-RSH-CAM some of the charge is in a band at a charge of 0, so that state is left out.", "The defect's own relaxation in DD-RSH-CAM gained 0.02 eV at +1 and 0.10 eV at −1.", "At a charge of −1 the extra electrons spread widely from each of the search's usual starting structures that settled in PBEsol, whose conduction band lies too low. So four distorted starting structures were relaxed again at a k-point where that band lies 1.18 eV higher. The lowest structure that kept those electrons localised was relaxed in r²SCAN at the usual k-point, and kept them there too.", "The levels on the other sites are only for information, and are from r²SCAN's energies in the first supercell, counted from HSE06's valence-band top. On O2 it costs 0.21 eV more in mid-gap, and has (+1/0) shallow, about 0.03 eV from the conduction-band bottom by a hydrogen-like model. On O3 it costs 0.39 eV more in mid-gap, and has (+1/0) shallow, about 0.03 eV from the conduction-band bottom by a hydrogen-like model.", "These further numbers aren't settled. A state at a charge of 0 isn't counted, since some of the charge is in a band. If it is counted, then by DD-RSH-CAM's own states, at +1, 0 and −1, (+1/0) lies 0.18 eV inside the conduction band. The energy of so spread an electron depends on the cell. At its one k-point, the perfect crystal's lowest empty level lies 0.94 eV above the conduction-band bottom, and the electron gains up to 0.50 eV by exchange with itself.", "A shallow level's depth isn't the hybrid's own, since the model takes its mass and permittivity from the study in r²SCAN. In our tests on nine oxides of Zn, Cd or main-group metals, DD-RSH-CAM's gap was always wider than the measured one, by 0.7 eV on average. So this gap may be too wide, and levels may lie nearer one edge or both than is given."]}, "run_times": {"this_property": ["Our DFT code, r²SCAN DFPT permittivity and Born charges with their ground state (10 atoms, 96 k-points, further k-points of its own for the field's response): 20 s on 4 vCPUs (AMD EPYC 9R45).", "Our DFT code, RPA@r²SCAN dielectric matrix at one q-point with its ground state (10 atoms, 6 k-points, 943 empty bands, 150 eV screening cutoff): 6 s on 16 vCPUs (AMD EPYC).", "Our DFT code, DD-RSH-CAM single point (10 atoms, 72 k-points): 25 s on 16 vCPUs (AMD EPYC).", "Our DFT code, DD-RSH-CAM's screened stand-in single point with band energies (10 atoms, 72 k-points, bands at 5 k-points): 52 s on 16 vCPUs (AMD EPYC).", "Our DFT code, r²SCAN single point (10 atoms, 96 k-points): 14 s on 4 vCPUs (Intel Xeon).", "Our DFT code, HSE06 single point with band energies (10 atoms, 72 k-points, bands at 5 k-points): 32 s on 16 vCPUs (Intel Xeon).", "Our DFT code, r²SCAN single point with band energies (10 atoms, 200 k-points, bands at 4 k-points): 5 s on 4 vCPUs (Intel Xeon).", "Our DFT code, r²SCAN DFPT Γ-point phonons, permittivity and Born charges with their ground state (10 atoms, 96 k-points, further k-points of its own for the field's response): 20 s on 16 vCPUs (Intel Xeon).", "pydefect, finite-size charge corrections, 35 runs: 2 to 3 s each on 4 vCPUs, summing to 85 s.", "Its runs, timed or not, include those on the perfect crystal, and the semilocal search for the defect's structures."]}}